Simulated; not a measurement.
{"formula": "Sr2La2MgMnO8", "space_group": "C2/m", "property": "band gap and magnetic moments under pressure", "method": {"name": "r²SCAN+U (U = 1.7 eV on Mn), from cells of slightly less and more volume with the shape and atoms relaxed, at 0 K", "program": "dft", "known_error": "In our tests of r²SCAN on nine mostly stiff crystals without moments, the gap's dE/d ln V was on average 1.0 eV from the measured one and its dE/dP 7 meV per GPa, though a soft crystal's error per GPa can be many times that, and those tests say nothing of a magnet's slopes."}, "notes": ["The remaining notes are on the crystal's structure and ground state.", "In our tests on oxides, the gap in r²SCAN with a U missed measured ones by 0.5 eV on average, and was about as often too wide as too narrow.", "r²SCAN+U can choose the wrong magnetic order, or give one to a crystal that really has none."], "structure": {"cell": {"a": 13.156, "b": 3.84, "c": 15.395, "beta": 107.35}, "sites": [["Sr", "4i", 0.355, 0, 0.2145], ["Sr", "4i", 0.3566, 0, 0.964], ["La", "4i", 0.3624, 0, 0.7122], ["La", "4i", 0.3632, 0, 0.4648], ["Mg", "4i", 0.0058, 0, 0.6286], ["Mn", "4i", 0.0027, 0, 0.8772], ["O", "2a", 0, 0, 0], ["O", "2c", 0, 0, 0.5], ["O", "4i", 0.0008, 0, 0.7579], ["O", "4i", 0.155, 0, 0.1672], ["O", "4i", 0.1564, 0, 0.9162], ["O", "4i", 0.1764, 0, 0.4157], ["O", "4i", 0.1769, 0, 0.6646], ["O", "4i", 0.4972, 0, 0.6273], ["O", "4i", 0.4992, 0, 0.8759]], "relaxed_in": "r²SCAN+U (U = 1.7 eV on Mn)", "starting_structure": "a calculated one from the Alexandria database"}, "values": {"gap_slope_with_pressure_meV_per_GPa": 18.6, "gap_slope_with_log_volume_eV": -2.63, "least_direct_gap_slope_with_log_volume_eV": -2.65, "log_moment_slope_with_log_volume": 0.43, "hydrostatic_bulk_modulus_GPa": 141}, "ground_state": {"method": "r²SCAN+U", "program": "dft", "energy_above_hull_meV_per_atom": 24, "band_gap_eV": 1.37, "magnetic_order": "antiferromagnetic"}, "notes_on_the_results": {"notes": ["With 2% less and more volume (steps of 0.02 in ln V), and the shape and atoms relaxed, in the same magnetic order, the pressure changes by +2.96 and −2.69 GPa, which is a bulk modulus of 141 GPa. Each 1% of volume changes a by 0.32%, b by 0.34% and c by 0.35%, and the angles too.", "The r²SCAN+U gap changes by +53 meV when squeezed and by −52 meV when stretched, so dE/d ln V is −2.63 eV and dE/dP is 18.6 meV per GPa.", "The least direct gap changes by +54 meV when squeezed and by −52 meV when stretched, so its dE/d ln V is −2.65 eV and its dE/dP is 18.8 meV per GPa.", "The integral of the spin density's size, which is 0.24 μB per atom, changes by −0.84% when squeezed and by +0.87% when stretched, so d ln m/d ln V is 0.43.", "The remaining notes are on the crystal's structure and ground state.", "The crystal lies 24 meV per atom above another structure of this formula, one from the Materials Project in space group Pmm2."]}, "run_times": {"this_property": ["r²SCAN+U relaxation in a fixed cell, 9 runs (56 atoms, 72 k-points, spin-polarised): from 2.8 min (4 steps) to 8.6 min (5 steps) on 16 vCPUs (Intel Xeon), summing to 51 min.", "r²SCAN+U single point with band energies, 3 runs (56 atoms, 72 k-points, bands at 46 k-points, spin-polarised): 3.4 to 3.7 min each on 16 vCPUs (Intel Xeon), summing to 11 min.", "Together these used 16 vCPU-hours."]}}